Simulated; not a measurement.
{"formula": "NiGeSe", "space_group": "P2_1/c", "property": "band gap", "method": {"name": "HSE06, without phonons or spin–orbit coupling", "program": "dft", "known_error": "In our tests HSE06 closed several narrow gaps, of up to 0.3 eV, and an optical one of 0.75 eV. A zero can also be false where the real crystal has a lower symmetry."}, "notes": ["The calculation keeps the crystal's symmetry, so it could miss a gap that needs orbitals or charges to order, or atoms to pair."], "values": {"band_gap_eV": 0.0}, "structure": {"cell": {"a": 6.016, "b": 5.801, "c": 5.95, "beta": 105.34}, "sites": [["Ni", "4e", 0.2496, 0.0049, 0.2413], ["Ge", "4e", 0.365, 0.1301, 0.6363], ["Se", "4e", 0.154, 0.6299, 0.3441]], "relaxed_in": "r²SCAN", "starting_structure": "a calculated one from the Open Quantum Materials Database"}, "ground_state": {"method": "r²SCAN", "program": "dft", "energy_above_hull_meV_per_atom": 0, "band_gap_eV": 0.0, "magnetic_order": "none"}, "notes_on_the_results": {"notes": ["The valence and conduction bands overlap, by at least 0.34 eV."]}, "run_times": {"this_property": ["HSE06 single point with band energies (12 atoms, 80 k-points, bands at 6 k-points): 38 s on 16 vCPUs (AMD EPYC).", "HSE06 single point (12 atoms, 80 k-points): 28 s on 16 vCPUs (AMD EPYC).", "Together these used 18 vCPU-minutes."]}}